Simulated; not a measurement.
{"material": "amorphous SiO₂/largely crystalline HfO₂ with an oxide layer of 75% V and 25% Ca", "family": "dipole layers between amorphous silica and largely crystalline hafnia", "design": {"dopant": "Ca", "codopant": "V", "share": 75}, "added_cations_1e14_per_cm2": {"Ca": 1.81, "V": 5.44}, "method": "Learned potentials made this structure. NEP89 quenched the two films, and PET-MAD relaxed them, and then, with every mass set to 25 u, melted the middle of the stack at 5000 K, held it at 3200 K for 4.5 ps, cooled it to 1400 K in 9 ps and then to 100 K, and relaxed it. r²SCAN at 500 eV (PAW, Γ point, dipole correction) then relaxed it for up to 12 steps, towards 0.12 eV/Å. Atoms tagged 0 stayed where the potentials put them, and those tagged 2 moved as one body. The undoped stacks' and crystalline oxides' values were calculated beforehand in the DFT code, with the same PAW files. A threshold shift is the vacuum step of a blank, which is the same stack with a layer of HfO₂, less this stack's.", "check_against_measurements": "This method missed its check: for six elements, differences between mean shifts were 0.32 V off, where 0.25 was allowed and predicting no change gives 0.44. That supports a large change's direction, and not its size. The other quantities are unchecked. No measured shift was compared for Ca. No measured shift was compared for V.", "limits": "There is no silicon channel, gate metal or fixed charge, and the layer was put at the interface by hand. The potentials have no explicit long-range electrostatics. PET-MAD's energies favour large dipoles more than r²SCAN's do, so it probably exaggerates differences between layers. The slab's free faces can set its gap. The melt's height is fixed by an assumed volume for each oxide, which the added thickness mostly repeats.", "note": "This is one small glass. Its step scatters from glass to glass by 0.6 to 1.2 V, depending on the layer, so only the mean of many is a prediction. A state's shares are as the DFT code divides it among the atoms, and another division would give other shares.", "zero_of_the_shifts": "The blank only adds HfO₂ to HfO₂, which should shift nothing, yet its vacuum step lies 0.26 ± 0.05 V from that of the stack with no layer, for an unknown cause. So the zero of these shifts is unsure by about that much, and those from the blank were mostly more negative than the measured ones.", "threshold_shift_of_all_cells_V": {"mean": -0.392, "standard_error": 0.072, "cells": 125, "mean_from_the_stack_with_no_layer": -0.116}, "r2SCAN": {"vacuum_step_hafnia_less_silica_eV": -2.496, "slab_gap_eV": 1.033, "highest_filled_state_shares": {"O": 0.94, "Si": 0.05, "Hf": 0.0, "V": 0.0, "Ca": 0.01}, "lowest_empty_state_shares": {"O": 0.28, "Si": 0.0, "Hf": 0.01, "V": 0.71, "Ca": 0.0}, "threshold_shift_V": 1.131, "largest_force_left_eV_per_angstrom": 0.112, "dopants": {"Ca": {"effective_coordination_number": 5.11, "oxygen_bond_angstrom": 2.297, "share_of_its_oxygens_on_Si": 0.18, "share_of_its_oxygens_on_Hf": 0.55}, "V": {"effective_coordination_number": 3.68, "oxygen_bond_angstrom": 1.723, "share_of_its_oxygens_on_Si": 0.09, "share_of_its_oxygens_on_Hf": 0.59}}, "Si_O_Si_bridges": 45, "oxygens_on_one_Si": 6, "O_O_bonds": 0}, "structure_from_the_learned_potentials": {"cell_angstrom": [10.5, 10.5, 30.0], "elements": "O O O O O Si Si O Si Si Si Si O O O O O O Si O O O Si O Si Si O Si Si O O O O O O Si O O O O Si O O O O Si Si Si O O O Si Si Si O O O O O O O Si O O O Si O O Si Si O O Hf O O O Hf Hf O O O O Hf O O Hf O O Hf O Hf O O O Hf O O O O O Hf Hf O O O O O O O Hf O O O O O O O Hf Hf Hf Hf O O O O O Hf O O Hf Hf O O Hf Hf O O Hf Hf O Hf Hf O O O O O V O O O O V V O O O V O V O O Ca O O O V O Ca", "tags": "0001110111010010110000111011001110100011000101001010110000100111100011111221121121211121112222111222211222222112111211222111222222121121121112211111111111111111111111111", "positions_angstrom": [[0.65, 7.372, 8.774], [7.923, 1.244, 9.003], [8.606, 9.774, 5.99], [5.309, 0.426, 14.964], [4.581, 6.971, 13.034], [7.764, 6.867, 10.175], [7.054, 9.508, 6.433], [6.489, 7.34, 11.08], [8.167, 2.81, 9.35], [5.395, 6.357, 11.819], [3.577, 5.791, 7.365], [4.706, 7.351, 14.626], [9.646, 9.429, 8.298], [1.666, 3.479, 5.438], [8.979, 7.921, 10.295], [0.365, 2.667, 7.536], [9.713, 1.386, 12.408], [0.24, 3.879, 12.451], [6.63, 6.561, 7.168], [2.725, 1.775, 7.06], [2.504, 6.864, 6.766], [7.392, 6.573, 8.613], [5.934, 9.845, 13.923], [1.732, 1.381, 11.423], [7.319, 4.319, 11.522], [6.426, 0.661, 8.74], [5.656, 0.346, 10.103], [9.62, 2.929, 11.893], [10.016, 9.482, 6.73], [9.395, 3.806, 5.666], [9.512, 2.911, 10.262], [8.257, 5.477, 10.845], [5.151, 9.736, 12.513], [0.58, 0.2, 6.547], [4.276, 1.577, 11.923], [1.262, 1.297, 7.549], [8.175, 3.65, 7.978], [7.003, 2.709, 5.739], [6.914, 3.356, 10.261], [1.973, 5.484, 11.404], [0.353, 3.848, 6.39], [1.536, 0.612, 8.978], [5.041, 6.431, 7.457], [3.249, 9.935, 10.679], [3.737, 4.37, 6.619], [1.607, 4.69, 12.813], [5.783, 1.675, 6.048], [3.136, 2.977, 6.054], [8.206, 3.436, 12.528], [4.432, 2.27, 5.321], [3.424, 8.055, 15.195], [7.929, 3.869, 6.392], [3.095, 5.044, 10.329], [1.762, 0.061, 10.463], [6.676, 9.743, 8.006], [6.801, 7.912, 6.263], [5.627, 1.62, 7.683], [6.175, 0.134, 5.607], [2.684, 3.432, 12.937], [0.434, 5.36, 7.006], [0.163, 8.031, 6.313], [10.252, 8.527, 9.514], [0.627, 9.397, 10.591], [4.454, 5.843, 10.636], [1.546, 5.578, 14.087], [0.928, 6.899, 7.219], [2.892, 5.455, 8.797], [7.207, 5.324, 6.281], [4.598, 0.121, 11.295], [2.953, 2.462, 11.686], [3.189, 3.411, 10.378], [10.028, 9.821, 13.924], [10.332, 2.413, 19.333], [1.52, 0.112, 22.666], [10.264, 8.217, 24.676], [6.791, 6.352, 20.995], [6.786, 2.367, 19.272], [3.267, 1.528, 23.149], [10.293, 9.157, 20.865], [8.77, 6.12, 18.968], [6.768, 0.158, 24.621], [7.432, 10.343, 13.485], [10.265, 6.777, 23.152], [8.571, 3.596, 18.837], [3.137, 6.05, 17.439], [8.538, 5.016, 20.631], [5.016, 7.891, 22.862], [1.105, 9.317, 18.674], [1.494, 10.27, 20.595], [6.869, 3.828, 20.728], [5.016, 9.364, 24.251], [8.527, 5.363, 22.667], [3.266, 0.159, 24.622], [8.513, 7.889, 22.865], [3.209, 2.543, 19.45], [3.32, 1.307, 21.038], [4.999, 3.502, 19.065], [6.762, 8.217, 24.679], [5.016, 2.643, 22.859], [6.768, 5.408, 24.621], [5.016, 4.114, 24.25], [1.507, 5.111, 20.55], [9.353, 7.487, 14.827], [10.269, 5.408, 24.626], [3.266, 5.409, 24.624], [3.267, 8.219, 24.677], [8.527, 0.111, 22.667], [1.519, 5.361, 22.667], [10.268, 0.157, 24.624], [10.257, 7.725, 19.338], [10.28, 3.92, 20.772], [8.517, 2.64, 22.864], [3.525, 6.435, 20.764], [4.205, 8.385, 18.545], [1.532, 3.696, 18.997], [1.516, 7.89, 22.866], [1.601, 6.723, 19.286], [4.794, 4.866, 16.976], [3.265, 6.779, 23.151], [6.764, 6.778, 23.152], [1.517, 9.364, 24.252], [0.786, 9.587, 16.111], [10.286, 1.236, 17.386], [3.25, 3.966, 20.866], [5.021, 0.116, 22.666], [10.268, 2.967, 24.674], [8.517, 9.363, 24.251], [6.765, 2.968, 24.675], [1.519, 2.64, 22.862], [1.519, 4.113, 24.251], [8.421, 10.168, 20.53], [3.269, 2.968, 24.676], [6.558, 9.241, 20.534], [5.142, 5.001, 20.613], [6.766, 1.53, 23.151], [10.234, 6.451, 21.027], [10.254, 1.238, 20.975], [8.52, 4.113, 24.251], [4.859, 10.262, 20.581], [6.705, 1.232, 20.939], [4.733, 1.142, 16.681], [10.268, 1.527, 23.15], [5.018, 5.364, 22.665], [5.136, 5.996, 18.806], [8.501, 1.082, 19.045], [10.279, 7.449, 17.216], [2.858, 0.472, 16.916], [9.022, 0.503, 13.733], [7.69, 6.798, 16.841], [4.171, 2.988, 16.59], [6.137, 5.0, 12.347], [8.608, 8.829, 19.021], [1.241, 10.499, 17.336], [3.453, 6.969, 18.888], [9.41, 4.604, 16.437], [5.11, 5.983, 15.445], [8.81, 1.491, 15.284], [8.513, 0.868, 16.851], [6.88, 1.504, 17.197], [8.922, 7.909, 16.29], [1.596, 1.223, 19.144], [3.176, 9.255, 20.76], [1.465, 7.203, 15.438], [4.868, 0.967, 18.851], [6.765, 4.318, 17.11], [8.347, 9.743, 16.504], [8.282, 5.057, 17.438], [6.009, 8.399, 14.649], [6.725, 7.629, 18.983]]}, "structure_after_r2SCAN": {"cell_angstrom": [10.5, 10.5, 30.0], "elements": "O O O O O Si Si O Si Si Si Si O O O O O O Si O O O Si O Si Si O Si Si O O O O O O Si O O O O Si O O O O Si Si Si O O O Si Si Si O O O O O O O Si O O O Si O O Si Si O O Hf O O O Hf Hf O O O O Hf O O Hf O O Hf O Hf O O O Hf O O O O O Hf Hf O O O O O O O Hf O O O O O O O Hf Hf Hf Hf O O O O O Hf O O Hf Hf O O Hf Hf O O Hf Hf O Hf Hf O O O O O V O O O O V V O O O V O V O O Ca O O O V O Ca", "tags": "0001110111010010110000111011001110100011000101001010110000100111100011111221121121211121112222111222211222222112111211222111222222121121121112211111111111111111111111111", "positions_angstrom": [[0.65, 7.372, 8.774], [7.923, 1.244, 9.003], [8.606, 9.774, 5.99], [5.642, 0.366, 14.937], [4.6, 6.94, 13.031], [7.779, 6.854, 10.168], [7.054, 9.508, 6.433], [6.498, 7.311, 11.078], [8.164, 2.808, 9.338], [5.415, 6.323, 11.813], [3.577, 5.791, 7.365], [4.796, 7.285, 14.622], [9.646, 9.429, 8.298], [1.666, 3.479, 5.438], [8.992, 7.912, 10.301], [0.365, 2.667, 7.536], [9.736, 1.329, 12.363], [0.239, 3.814, 12.463], [6.63, 6.561, 7.168], [2.725, 1.775, 7.06], [2.504, 6.864, 6.766], [7.392, 6.573, 8.613], [6.148, 9.745, 13.876], [1.752, 1.374, 11.424], [7.34, 4.301, 11.516], [6.426, 0.661, 8.74], [5.66, 0.374, 10.111], [9.619, 2.889, 11.876], [10.016, 9.482, 6.73], [9.395, 3.806, 5.666], [9.512, 2.901, 10.252], [8.272, 5.464, 10.847], [5.303, 9.746, 12.5], [0.58, 0.2, 6.547], [4.283, 1.552, 11.989], [1.262, 1.297, 7.549], [8.175, 3.65, 7.978], [7.003, 2.709, 5.739], [6.916, 3.352, 10.256], [1.944, 5.427, 11.355], [0.353, 3.848, 6.39], [1.536, 0.612, 8.978], [5.041, 6.431, 7.457], [3.276, 9.934, 10.728], [3.737, 4.37, 6.619], [1.586, 4.669, 12.78], [5.783, 1.675, 6.048], [3.136, 2.977, 6.054], [8.211, 3.387, 12.513], [4.432, 2.27, 5.321], [3.515, 7.976, 15.206], [7.929, 3.869, 6.392], [3.1, 5.01, 10.312], [1.786, 0.055, 10.457], [6.676, 9.743, 8.006], [6.801, 7.912, 6.263], [5.627, 1.62, 7.683], [6.175, 0.134, 5.607], [2.687, 3.434, 12.938], [0.434, 5.36, 7.006], [0.163, 8.031, 6.313], [10.258, 8.527, 9.507], [0.657, 9.382, 10.586], [4.448, 5.808, 10.66], [1.494, 5.632, 13.995], [0.928, 6.899, 7.219], [2.892, 5.455, 8.797], [7.207, 5.324, 6.281], [4.638, 0.122, 11.321], [2.974, 2.448, 11.699], [3.237, 3.382, 10.388], [10.426, 9.664, 13.678], [10.678, 2.232, 19.332], [1.885, -0.145, 22.643], [10.63, 7.96, 24.653], [7.171, 6.116, 20.982], [7.13, 2.141, 19.275], [3.633, 1.272, 23.126], [10.669, 8.922, 20.818], [9.197, 5.91, 18.919], [7.134, -0.098, 24.598], [7.71, 10.076, 13.487], [10.631, 6.52, 23.13], [8.911, 3.41, 18.789], [3.555, 6.048, 17.551], [8.904, 4.819, 20.595], [5.381, 7.635, 22.839], [1.446, 9.178, 18.591], [1.835, 10.051, 20.57], [7.244, 3.6, 20.71], [5.382, 9.108, 24.228], [8.893, 5.106, 22.644], [3.632, -0.098, 24.599], [8.879, 7.632, 22.842], [3.563, 2.346, 19.446], [3.716, 1.058, 20.995], [5.356, 3.284, 19.075], [7.128, 7.961, 24.656], [5.382, 2.386, 22.836], [7.133, 5.151, 24.598], [5.382, 3.858, 24.227], [1.856, 4.92, 20.525], [9.4, 7.552, 14.792], [10.635, 5.151, 24.603], [3.632, 5.153, 24.601], [3.633, 7.962, 24.654], [8.893, -0.145, 22.644], [1.884, 5.105, 22.644], [10.634, -0.1, 24.601], [10.63, 7.53, 19.255], [10.634, 3.706, 20.767], [8.882, 2.384, 22.841], [3.9, 6.217, 20.787], [4.795, 8.281, 18.744], [1.886, 3.524, 18.986], [1.881, 7.633, 22.843], [1.991, 6.596, 19.345], [5.117, 4.788, 16.948], [3.63, 6.523, 23.128], [7.13, 6.522, 23.13], [1.882, 9.108, 24.229], [1.098, 9.654, 16.018], [10.629, 1.155, 17.387], [3.594, 3.749, 20.857], [5.387, -0.141, 22.643], [10.634, 2.711, 24.651], [8.882, 9.106, 24.228], [7.13, 2.712, 24.652], [1.885, 2.383, 22.839], [1.884, 3.857, 24.228], [8.783, 9.958, 20.514], [3.634, 2.711, 24.653], [6.943, 9.023, 20.594], [5.512, 4.753, 20.6], [7.131, 1.274, 23.128], [10.585, 6.234, 20.992], [10.576, 1.009, 20.951], [8.885, 3.857, 24.228], [5.206, 9.979, 20.506], [7.082, 1.004, 20.93], [5.101, 1.08, 16.656], [10.633, 1.27, 23.127], [5.383, 5.108, 22.642], [5.504, 5.802, 18.847], [8.828, 0.862, 18.995], [10.588, 7.386, 17.095], [3.228, 0.411, 16.969], [9.292, 0.275, 13.64], [7.949, 6.624, 16.891], [4.498, 2.909, 16.586], [6.163, 4.978, 12.353], [8.956, 8.614, 19.017], [1.597, 10.426, 17.32], [3.863, 6.888, 18.991], [9.676, 4.458, 16.346], [5.28, 5.922, 15.415], [9.199, 1.192, 15.218], [8.858, 0.736, 16.848], [7.256, 1.439, 17.136], [9.126, 7.791, 16.339], [1.929, 1.054, 19.158], [3.483, 9.006, 20.755], [1.427, 7.634, 14.719], [5.301, 0.761, 18.812], [7.054, 4.203, 17.078], [8.592, 9.603, 16.637], [8.601, 4.874, 17.414], [6.111, 8.308, 14.61], [7.074, 7.429, 19.032]]}, "run_times": ["melt and quench of 2 cells with the learned potential PET-MAD, 64 runs (169 atoms): 3,159 to 12,857 s each on 4 vCPUs (AMD EPYC, Intel Xeon).", "r²SCAN relaxation, 128 runs (169 atoms): 112 to 1,063 s each on 16 vCPUs (AMD EPYC, Intel Xeon).", "HSE06 single point, 4 runs (169 atoms): 953 to 1,256 s each on 16 vCPUs (AMD EPYC, Intel Xeon)."]}